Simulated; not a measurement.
{"formula": "SnSe", "space_group": "Pnma", "property": "point defect", "of": {"defect": "F on Se's site"}, "method": {"name": "r²SCAN+rVV10 supercell at one k-point, searched from several starting structures in PBEsol, corrected for its size, and set against HSE06's band edges", "program": "VASP 6.6.1, with our DFT code for the band edges and the permittivity, and pydefect 0.10.1 for the correction"}, "notes": ["Charges from +1 to −1 were calculated, in a supercell of 48 atoms whose images lie 10.0 Å apart. There, at one mean-value k-point, away from Γ, VASP relaxed twelve defect structures with PBEsol, and then, with r²SCAN+rVV10, the best at each charge that the defect held. A relaxation stops, often at its first step in the second functional, once it is predicted to gain under 4 meV more in the first or 8 meV in the second, and that gain is counted. One that runs out of steps may have up to 50 meV left. The size correction (after Kumagai and Oba) uses a static permittivity of 26 to 37 by axis.", "F₂ is taken as no richer than at 1000 K and 1 bar, and all else is at 0 K."], "caution": "Some of these results are doubtful; see the notes after them.", "values": {"host_band_gap_eV": 1.04, "stable_charges": [1, -1], "further_charges_may_be_stable": true, "transition_levels": [{"charges": "+1/-1", "above_valence_band_eV": 0.97, "below_conduction_band_eV": 0.08}], "formation_energy_with_fermi_level_at_valence_band_top_eV": {"+1": 0.3, "-1": 2.23}, "formation_energy_with_fermi_level_in_mid_gap_eV": 0.82, "growth_for_these_energies": {"favours_the_defect": "most", "chemical_potentials_from_elements_at_0_K_eV": {"F": -3.66, "Se": -0.96}, "in_equilibrium_with": ["elemental Sn", "solid SnF₂ from the Materials Project"]}}, "structure": {"cell": {"a": 11.528, "b": 4.121, "c": 4.577}, "sites": [["Sn", "4c", 0.1179, 0.25, 0.1162], ["Se", "4c", 0.3536, 0.25, 0.0145]], "relaxed_in": "r²SCAN+rVV10", "starting_structure": "a calculated one from the Open Quantum Materials Database"}, "ground_state": {"method": "r²SCAN+rVV10", "program": "our DFT code", "energy_above_hull_meV_per_atom": 0, "magnetic_order": "none"}, "notes_on_the_results": {"notes": ["Aligned by the mean electrostatic potential, HSE06's valence-band top lies 0.12 eV below r²SCAN+rVV10's, and its conduction-band bottom 0.06 eV above r²SCAN+rVV10's, whose gap is 0.87 eV with the supercell's settings. These values leave out spin–orbit coupling, which narrows the ground state's gap by 0.03 eV. Unless it is said below, a deep level stays put while those edges move, so its depth changes by that edge's shift.", "The level (+1/−1) takes more than one electron at once, but there the charge 0 lies 0.07 eV higher by a hydrogen-like estimate, so near that a negative U isn't shown.", "At a charge of +1, it has 2 Sn at 2.21 to 2.26 Å, where Se had 3 Sn at 2.77 Å (of which 1 Sn is now 3.61 Å away), and lies 0.8 Å off the site. At a charge of −1, it has 2 Sn at 2.17 to 2.45 Å, where Se had 3 Sn at 2.77 Å (of which 2 Sn are now 3.39 to 3.55 Å away), and lies 1.1 Å off the site.", "The level (+1/−1) lies so near the conduction-band bottom that the charge −1 may not be stable. Only the nearest neighbours are listed, so longer bonds may be left out.", "The remaining notes are on the crystal's structure and ground state.", "The crystal's relaxation began in space group Pmc2_1 with 8 atoms in the primitive cell, and ended within 0.03 Å of the higher symmetry of space group Pnma.", "At its size, the gap in r²SCAN+rVV10 is typically 20 to 40% too narrow, by our tests, and can be under half the real one."], "on_the_method": {"known_error": "Twenty donors' levels were 0.15 eV from measured ones on average, but the seven deeper than 0.1 eV were 0.4 off and the worst 1.4; formation energies were 0.5 eV off for Schottky and Frenkel pairs, nearly all in halides, and a like calculation of neutral oxygen vacancies was 0.8 eV off."}}, "run_times": {"this_property": ["Our DFT code, r²SCAN single point, 2 runs (8 atoms): 8 s (48 k-points) and 13 s (192 k-points) on 4 vCPUs (AMD EPYC).", "Our DFT code, r²SCAN single point with band energies, 3 runs (8 atoms, 48 k-points): from 11 s (bands at 27 k-points) to 17 s (bands at 50 k-points) on 4 vCPUs (AMD EPYC), summing to 45 s.", "Our DFT code, HSE06 single point with band energies (8 atoms, 72 k-points, bands at 5 k-points): 94 s on 16 vCPUs (AMD EPYC).", "Our DFT code, r²SCAN single point with band energies (8 atoms, 96 k-points, bands at 4 k-points): 16 s on 4 vCPUs (Intel Xeon).", "Our DFT code, r²SCAN DFPT Γ-point phonons, permittivity and Born charges with their ground state (8 atoms, 100 k-points, 440-point k-mesh for the density and further k-points of its own for the field's response): 2.2 min on 16 vCPUs (AMD EPYC).", "pydefect, finite-size charge corrections, 10 runs: 3 s each on 4 vCPUs (AMD EPYC), summing to 30 s.", "Its runs, timed or not, include those on the perfect crystal, and any on an element, but not those behind its hull of competing phases."]}}